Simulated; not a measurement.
{"formula": "Mn6OF11", "space_group": "Amm2", "property": "band gap", "method": {"name": "HSE06, without phonons or spin–orbit coupling", "program": "dft", "known_error": "In our tests HSE06 and r²SCAN disagreed on which magnets are half-metals, as on Co₂MnSi and Co₂FeSi, and we have no test of one spin's gap against measurement."}, "notes": ["HSE06 exaggerates a metal's splitting of the spins, and can make a half-metal of one that really has no such gap, or no moments.", "The calculation keeps the crystal's symmetry, so it could miss a gap that needs orbitals or charges to order, or atoms to pair.", "The remaining notes are on the crystal's structure and ground state.", "r²SCAN+U can choose the wrong magnetic order, or give one to a crystal that really has none."], "caution": "The crystal's structure or ground state is in some doubt; see the notes after the results.", "values": {"band_gap_eV": 0.0, "gap_of_one_spin_eV": 4.89, "sizes_of_the_largest_moments_within_atomic_spheres_μB": {"Mn": 4.25, "O": 0.15}}, "structure": {"cell": {"a": 3.252, "b": 20.811, "c": 6.782}, "sites": [["Mn", "2a", 0, 0, 0], ["Mn", "2b", 0.5, 0, 0.4624], ["Mn", "4d", 0, 0.1653, 0.4964], ["Mn", "4e", 0.5, 0.1669, 0.9953], ["O", "2a", 0, 0, 0.2901], ["F", "2a", 0, 0, 0.6836], ["F", "4d", 0, 0.1649, 0.1914], ["F", "4d", 0, 0.1679, 0.8009], ["F", "4e", 0.5, 0.0642, 0.9838], ["F", "4e", 0.5, 0.1004, 0.5037], ["F", "4e", 0.5, 0.232, 0.4954]], "relaxed_in": "r²SCAN+U (U = 1.7 eV on Mn)", "starting_structure": "a calculated one from the Alexandria database"}, "ground_state": {"method": "r²SCAN+U", "program": "dft", "energy_above_hull_meV_per_atom": 33, "band_gap_eV": 0.0, "magnetic_order": "ferrimagnetic", "kind_of_order_is_decided_in_this_method": false}, "notes_on_the_results": {"notes": ["It is a half-metal in HSE06: the minority spin has a gap of 4.89 eV, with the Fermi level about 1.1 eV above the gap's lower edge.", "In r²SCAN+U it is a half-metal too.", "The remaining notes are on the crystal's structure and ground state.", "Another structure of this formula, one from the Materials Project in space group P-1, lies 22 meV per atom below the crystal.", "The ground state's Fermi level lies about 0.7 eV below a gap of about 2.3 eV, with 1 hole between them for every 18 atoms.", "The crystal comes out as a metal with its U, which suits insulators: a U favours moments, and an order of charges or orbitals that would open a gap can be missed."]}, "run_times": {"this_property": ["HSE06 single point with band energies, 2 runs (18 atoms, 60 k-points, bands at 6 k-points, spin-polarised): 62 s to 1.9 min each on 16 vCPUs.", "PBEsol+U single point, 2 runs (18 atoms, 15 k-points, spin-polarised): 14 to 15 s each on 4 vCPUs (Intel Xeon).", "PBEsol+U search for the lowest filling of the orbitals (18 atoms, 15 k-points, spin-polarised, light settings): 29 s on 4 vCPUs (Intel Xeon).", "Together these used 51 vCPU-minutes."]}}